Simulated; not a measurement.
{"property": "core-level binding energies and their shifts (XPS)", "surface": "amorphous InGaZnO₄ with 6.9 OH per nm²", "species": "What this step leaves on the surface.", "step": "Later ligand exchange, on amorphous InGaZnO₄ with 6.9 OH per nm²: first GaMe₃ binds at O–H and loses Me as CH₄; and in this step the grafted group loses Me as CH₄ to another O–H", "equation": "O–H* + O–GaMe₂* → (O)₂GaMe* + CH₄", "notation": "A star marks what is bound to the surface. The atoms before a grafted atom count the surface's hydrogens that its ligands have taken, and it may be bonded to more. Me is methyl.", "molecules": ["GaMe₃, trimethylgallium (TMGa)", "CH₄, methane"], "structure_from": "r²SCAN+rVV10 in our DFT code relaxed it, after a search with a learned potential. In that functional the step's energy is -0.13 eV, where a negative one is downhill. That doesn't show that the step occurs, and the product may have lower forms.", "series": ["Core levels after a step on several surfaces: first GaMe₃ binds at X–H and loses Me as CH₄; and in this step the grafted group loses Me as CH₄ to another X–H, changing the surface", "Core levels after a step on amorphous InGaZnO₄ with 6.9 OH per nm²: first MMe₃ binds at O–H and loses Me as CH₄; and in this step the grafted group loses Me as CH₄ to another O–H, changing the central atom M", "Core levels after a step on amorphous InGaZnO₄ with 6.9 OH per nm²: first GaL₃ binds at O–H and loses L as HL; and in this step the grafted group loses L as HL to another O–H, changing the ligand L", "Core levels after a step on amorphous InGaZnO₄ with 6.9 OH per nm²: GaMe₃ loses one Me after another, the first as it arrives from the gas, changing the number of ligands already lost"], "slab": "The slab was cut from a glass that the learned potential PET-MAD-S 1.6 quenched from the melt, and that r²SCAN+rVV10 relaxed to zero stress. Its lower part is held, and carries three split water molecules. That potential placed the water, and annealed the slab, and r²SCAN+rVV10 then chose among several forms. Here its cell has 55 O, 12 Zn, 12 In, 13 Ga, 15 H and C in all, on 1.16 nm², which makes 0.86 of the added species per nm². This is one patch of 1.2 nm² of one glass, whose sites differ from each other and from other patches'. The clean face is metastable, as a rearranged form of a slab of 105 atoms lies about 0.4 eV lower in r²SCAN+rVV10.", "definition": "A binding energy is the energy that takes one electron out of that atom's core shell, with the other electrons relaxed and the nuclei held, as in the main line of an X-ray photoelectron spectrum (XPS). It counts from the clean face's vacuum level, with the substrate's own lines held where they are on the clean face, as spectra are aligned in practice. A measured spectrum counts from the sample's Fermi level, and so lies several eV lower, so it's the distances between the lines here, the substrate's included, that compare with one. A shift is this line less the other, so that a positive one is a higher binding energy. Its initial-state part is the change in the depth of the shell's Kohn–Sham level without a hole, and its final-state part is the rest, which is negative where the hole is better screened. Satellites, multiplets and vibrations are left out.", "method": "Plane-wave PAW DFT in VASP 6.6.1, in r²SCAN, HSE06 and PBEsol, all on that one structure, with a cutoff of 450 eV, real-space projectors, Gaussian smearing of 0.05 eV, the Γ point, and the Coulomb kernel cut off across the vacuum. The PAW files are O, Zn, In_d, Ga_d, H and C. Each energy is the difference of two self-consistent total energies, with and without the hole (ΔSCF). The hole is spherical and has no spin, and the rest of the core is frozen. The runs have no spin. The electron leaves the slab. Our own classical correction turns the thin slab, with a hole in every cell, into a thick solid with one hole. It treats the hole as a charge in a layered dielectric (after Komsa and Pasquarello, Phys. Rev. Lett. 110, 095505, 2013), whose permittivity is the slab's own answer to a field in r²SCAN. With a hole the bands' fillings are held, with few or no empty bands, so VASP's warnings of too few bands and of their order are expected. The energy is minimised until a step gains under 3 meV, or for at most 16 steps (twice, if those still gain over 30), in PBEsol from the ground state's orbitals, and then in each other functional from the last one's. That aims at the state which grows out of the ground state, though where the hole pulls an empty level down, electrons can drift into it. Charges are Bader's, from critic2, and count the hole's own. They're only a rough guide to a shift, since a hole makes its atom's basin swell, and the border between two atoms of one element moves easily. So a species' gain of Bader electrons overstates what the hole draws from the slab, most of all where its atom is bonded to the surface. A bond here is a distance within about 0.4 Å of the sum of two covalent radii.", "scale": "The calculation gives only differences, so each functional is made to match one measured line of each element, which no shift depends on: Ga 2p3/2 at 1116.4 eV from the Fermi level in gallium (as given by the X-Ray Data Booklet), with HSE06 made to match r²SCAN on GaMe3 gas instead; C 1s at 290.84 eV in CH4 gas (as given by Wang and Chong, 2025); O 1s at 539.9 eV in H2O gas (as given by Ozaki et al., 2016); In 3d5/2 at 443.9 eV from the Fermi level in indium (as given by the X-Ray Data Booklet), with HSE06 made to match r²SCAN on InMe3 gas instead; Zn 2p3/2 at 1021.8 eV from the Fermi level in zinc (as given by the X-Ray Data Booklet), with HSE06 made to match r²SCAN on ZnMe2 gas instead. ", "known_errors": "Our lab check was on OH, water and small molecules on oxides, half of them on TiO₂. r²SCAN missed 14 measured shifts between two lines of one element in one sample by 0.30 eV on average, or 11% of their mean size (HSE06 by 0.31 eV and PBEsol by 0.29 eV), and by 1.1 at most, and had the right sign in 14 of the 14 of 0.2 eV or more. It missed 4 distances between lines of unlike elements by 0.34 eV on average, or 0.16% (HSE06 by 0.26 eV and PBEsol by 0.53 eV), and by 0.5 at most. That met our own marks. It had no case like this one, with such a species on this sort of substrate, so these values' errors may be larger. The scale of Ga, In and Zn is set in a metallic crystal, and carries over to other materials less well. On such scales r²SCAN's binding energies of gases were off from measurements by -0.1 to +0.1 eV for Sn, -1.2 to -0.3 eV for Ti, -1.1 to -0.3 eV for Cr, +0.3 to +0.4 eV for Fe and +0.2 to +0.9 eV for Co (at most 0.3%), and no other element was tested. A distance between such a line and another element's has that error too, and shifts between like compounds should be surer. On the molecules by which we chose the PAW files, r²SCAN's shifts differed on average from those of all-electron PySCF, whose whole core relaxes, by 0.04 eV for Ga (2%; 4 molecules; 0.29 eV in the final-state part alone), 0.05 eV for C (1%; 10 molecules; 0.03 eV in the final-state part alone), 0.03 eV for O (2%; 8 molecules; 0.05 eV in the final-state part alone), 0.04 eV for In (2%; 3 molecules; 0.08 eV in the final-state part alone) and 0.14 eV for Zn (6%; 3 molecules; 0.29 eV in the final-state part alone). In tests on a few insulators and semiconductors, a line moved by 0.03 eV on average and 0.16 at most with the holes twice as far apart, at the same coverage (21 holes, in PBEsol); by 0.03 eV on average and 0.10 at most with a thicker slab (9 holes, in PBEsol); by 0.01 eV on average and 0.08 at most with a finer k-mesh (15 holes, in PBEsol); by 0.03 eV on average and 0.13 at most with a cutoff of 600 eV and exact projectors (9 holes, in r²SCAN). Between our thin slabs of one compound, the distance of the substrate's own lines from each other varies by up to about 0.4 eV (0.7 in SrTiO₃). No shift of a surface species from a free molecule was checked against measurements, and such a one also has the error of the face's vacuum level. The lines are for this coverage, and include the field of the species in the other cells. In three PBEsol tests outside metals, a quarter of the coverage moved a line by 0.14 to 0.37 eV, or 14 to 27% of the species' change to the vacuum level. A line also depends on its structure: bonds 0.02 Å shorter moved one molecule's Hf 4f by 0.22 eV.", "doubts_on_the_structure": ["Each line's atom is described by its bonds in the structure that was used."], "substrate": {"about": "Its own lines are of a hole on one atom near the clean slab's middle, which is only 5 Å under its outermost atoms, moved by their initial-state shifts to the mean of that element's atoms there.", "binding_energy_eV": {"In 3d5/2": {"r²SCAN": 448.97, "HSE06": 449.05, "PBEsol": 448.82}, "Ga 2p3/2": {"r²SCAN": 1121.72, "HSE06": 1121.84, "PBEsol": 1121.49}, "Zn 2p3/2": {"r²SCAN": 1025.85, "HSE06": 1025.97, "PBEsol": 1025.75}, "O 1s": {"r²SCAN": 534.55, "HSE06": 534.54, "PBEsol": 534.64}}, "standard_deviation_of_those_atoms'_levels_in_r²SCAN_eV": {"In": 0.35, "Ga": 0.36, "Zn": 0.21, "O": 0.43}, "electronic_permittivity_in_the_slab's_middle_in_r²SCAN": 4.1, "change_of_the_vacuum_level_from_the_clean_face's_in_r²SCAN_eV": 0.37}, "lines": [{"line": "Ga 2p3/2", "atom": "Ga1", "which_is": "Ga in CH3Ga, bonded to C, and to 3 O of the surface", "atoms_like_it_with_itself": 1, "bond_lengths_ang": {"C": [1.93], "surface O": [1.89, 1.92, 1.95]}, "height_over_the_clean_face's_outermost_heavy_atom_ang": -0.6, "binding_energy_eV": {"r²SCAN": 1122.23, "HSE06": 1122.32, "PBEsol": 1122.07}, "shifts": [{"from": "the substrate's own line", "eV": {"r²SCAN": 0.51, "HSE06": 0.48, "PBEsol": 0.58}, "initial-state_part_in_r²SCAN_eV": 0.3, "final-state_part_in_r²SCAN_eV": 0.21}, {"from": "free GaMe3's Ga bonded to 3 C", "eV": {"r²SCAN": -0.93, "HSE06": -0.84, "PBEsol": -1.0}, "initial-state_part_in_r²SCAN_eV": -0.06, "final-state_part_in_r²SCAN_eV": -0.87}], "in_r²SCAN": {"bader_charge_without_and_with_the_hole_e": [1.63, 1.99], "species'_gain_of_bader_electrons_with_the_hole": 0.41, "correction_for_the_hole's_images_already_included_eV": 2.75}}, {"line": "C 1s", "atom": "C2", "which_is": "C in CH3Ga, bonded to 3 H and Ga", "atoms_like_it_with_itself": 1, "bond_lengths_ang": {"H": [1.09, 1.09, 1.09], "Ga": [1.93]}, "height_over_the_clean_face's_outermost_heavy_atom_ang": 0.8, "binding_energy_eV": {"r²SCAN": 288.67, "HSE06": 288.7, "PBEsol": 288.73}, "shifts": [{"from": "free GaMe3's C bonded to 3 H and Ga", "eV": {"r²SCAN": -0.91, "HSE06": -0.9, "PBEsol": -0.95}, "initial-state_part_in_r²SCAN_eV": 0.15, "final-state_part_in_r²SCAN_eV": -1.06}], "in_r²SCAN": {"bader_charge_without_and_with_the_hole_e": [-0.45, -1.25], "species'_gain_of_bader_electrons_with_the_hole": 0.24, "correction_for_the_hole's_images_already_included_eV": 2.96}}, {"line": "O 1s", "atom": "O3", "which_is": "surface O bonded to H, Ga and In, and to Ga of the species", "atoms_like_it_with_itself": 1, "bond_lengths_ang": {"H": [0.99], "Ga": [2.28], "In": [2.31], "species Ga": [1.95]}, "hydrogen_bonds": ["donated to O, 1.72 Å from the H"], "height_over_the_clean_face's_outermost_heavy_atom_ang": -2.0, "binding_energy_eV": {"r²SCAN": 536.16, "HSE06": 536.16, "PBEsol": 536.14}, "shifts": [{"from": "the substrate's own line", "eV": {"r²SCAN": 1.61, "HSE06": 1.62, "PBEsol": 1.5}, "initial-state_part_in_r²SCAN_eV": 0.79, "final-state_part_in_r²SCAN_eV": 0.82}], "in_r²SCAN": {"bader_charge_without_and_with_the_hole_e": [-1.35, -0.88], "correction_for_the_hole's_images_already_included_eV": 2.6}}, {"line": "O 1s", "atom": "O4", "which_is": "surface O bonded to Ga and In, and to Ga of the species", "atoms_like_it_with_itself": 2, "bond_lengths_ang": {"Ga": [1.89], "In": [2.06], "species Ga": [1.92]}, "height_over_the_clean_face's_outermost_heavy_atom_ang": -0.4, "binding_energy_eV": {"r²SCAN": 535.26, "HSE06": 535.29, "PBEsol": 535.39}, "shifts": [{"from": "the substrate's own line", "eV": {"r²SCAN": 0.71, "HSE06": 0.75, "PBEsol": 0.74}, "initial-state_part_in_r²SCAN_eV": 0.32, "final-state_part_in_r²SCAN_eV": 0.39}], "in_r²SCAN": {"bader_charge_without_and_with_the_hole_e": [-1.23, -0.76], "range_of_the_like_atoms'_initial-state_shifts_from_this_one_eV": [0.0, 0.07], "correction_for_the_hole's_images_already_included_eV": 2.7}}], "agreement_of_the_functionals": {"shifts_whose_sign_they_agree_on": 5, "shifts_whose_sign_they_disagree_on": 0, "their_mean_span": "0.10 eV, or 10% of the shifts' mean size"}, "clean_face's_top_atoms'_binding_energies_in_r²SCAN_eV": ["O bonded to H, Ga and In, 2.7 Å deep: 535.99", "O bonded to H, Ga and In, 0.3 Å deep: 537.20", "Ga bonded to 4 O, 2.0 Å deep: 1121.90", "Ga bonded to 4 O, 2.5 Å deep: 1122.23", "O bonded to H and Ga, 0.0 Å deep: 536.09", "O bonded to H and Ga, 0.4 Å deep: 536.46", "O bonded to H and 2 Zn, 1.8 Å deep: 536.45", "O bonded to H, In and Zn, 0.5 Å deep: 535.83", "Ga bonded to 5 O, 1.8 Å deep: 1122.26"], "structure": {"about": "In Å, with z along the outward normal. The atoms with lines are numbered, and the rest of the species and the slab's nearest atoms follow.", "cell_ang": [[10.829, 0.0, 0.0], [0.318, 10.751, 0.0], [0.0, 0.0, 24.0]], "atoms": ["Ga1 0.00 0.00 0.00", "C2 0.94 0.94 1.40", "O3 -0.63 1.09 -1.48", "O4 -1.73 -0.82 0.18", "H 0.77 2.01 1.32", "H 0.59 0.60 2.37", "H 2.01 0.75 1.32", "H -0.41 2.05 -1.33", "O 0.69 -1.60 -0.73", "Ga -2.67 0.14 -1.15", "In -1.26 -2.59 -0.76", "In -0.49 0.37 -3.68", "H 3.93 2.15 0.81", "O 4.40 1.31 0.78", "H 0.64 3.86 -0.44", "O -2.01 -0.80 -2.63", "O 0.13 3.68 -1.23", "O -3.25 1.66 -0.24", "O 0.38 2.31 -4.06", "O 1.44 -0.43 -3.35", "O -4.61 -0.19 -1.23", "Ga 1.83 -1.76 -2.16", "O 3.19 4.07 0.11", "Zn 1.25 3.61 -2.85", "O -3.95 -2.91 -1.54"]}, "run_times": ["the ground state of a slab in VASP, in PBEsol and then r²SCAN and then HSE06, with its answer to a field (108 atoms): 1,462 s on 16 vCPUs (AMD EPYC).", "a core hole of a slab in VASP, in PBEsol and then r²SCAN and then HSE06, 4 runs (108 atoms): 855 to 1,191 s each on 16 vCPUs (AMD EPYC, Intel Xeon)."]}